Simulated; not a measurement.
{"formula": "CrPuO3", "space_group": "Pnma", "property": "orbital make-up of the electronic states", "method": {"name": "r²SCAN+U (U = 1 eV on Cr and 1 eV on Pu), with Löwdin's projections of the states", "program": "dft", "known_error": "We haven't tested it with a U on an f shell, and without a U another choice of orbitals often changes a share by 10 to 60% of itself, and typically moves a centre by 0.1 eV, or by 0.3 for an early metal's d and 0.7 for a metal's p."}, "notes": ["The DFT code projects the states on free atoms' orbitals, made orthogonal by Löwdin's method, and our own script averages over energy, so counts and shares are approximate.", "A shell's centre is the mean energy of the middle 80% of its filled states, over all its element's atoms, and its marks are the means around their 10% and 90% points. Its count includes its share of the bonds, so a formally empty shell has one too.", "What a shell has below the lowest energy that is counted, as in the 2s bands of N, O and F, is left out, so its count can be short.", "Energies are from the valence-band top, and states are counted down to −12 eV. A shell may have gaps between its marks, so its centre is a mean and needn't be a level. Weight in a distant band can pull a mark far out, and the centre too.", "The U lowers the filled states of the shell that it acts on and raises the empty ones, so these figures depend on its size.", "In reality the 5f states of Pu are much changed by spin–orbit coupling and by correlation, which are left out, so their figures are only a rough guide.", "The shares of the highest filled and the lowest empty state are means over any states that are degenerate with them. Those within 0.3 eV can differ, since a flatter band nearby can outweigh that state.", "The rest of the states lies in shells that aren't named, such as most elements' outer s, or in no orbital, as between the atoms. Most metals' empty p shells aren't projected on, so their neighbours' counts and shares take in part of that weight.", "The d shell of Pu is wide enough to take in part of the neighbours' states, so its weight in the filled states can be too high.", "The remaining notes are on the crystal's structure and ground state.", "In our tests on oxides, the gap in r²SCAN with a U missed measured ones by 0.5 eV on average, and was about as often too wide as too narrow.", "With spin–orbit coupling a gap in r²SCAN+U is usually too narrow, so it needn't be nearer the real one than the gap without.", "r²SCAN+U can choose the wrong magnetic order, or give one to a crystal that really has none."], "caution": "The crystal's structure or ground state is in some doubt; see the notes after the results.", "structure": {"cell": {"a": 5.473, "b": 7.703, "c": 5.454}, "sites": [["Cr", "4a", 0, 0, 0], ["Pu", "4c", 0.0335, 0.25, 0.4963], ["O", "4c", 0.4852, 0.25, 0.572], ["O", "8d", 0.2035, 0.5358, 0.7034]], "relaxed_in": "r²SCAN+U (U = 1 eV on Cr and 1 eV on Pu)", "starting_structure": "a calculated one from the Open Quantum Materials Database"}, "values": {"filled_shells": {"Cr 3d": {"electrons_per_atom": 4.1, "centre_eV": -3.6, "lower_mark_eV": -6.3, "upper_mark_eV": -1.5}, "Pu 6d": {"electrons_per_atom": 1.2, "centre_eV": -5.14, "lower_mark_eV": -6.8, "upper_mark_eV": -2.5}, "Pu 5f": {"electrons_per_atom": 5.2, "centre_eV": -0.91, "lower_mark_eV": -2.8, "upper_mark_eV": -0.1}, "O 2p": {"electrons_per_atom": 4.9, "centre_eV": -4.65, "lower_mark_eV": -6.5, "upper_mark_eV": -2.6}}, "shares_within_0.3_eV_of_the_valence_band_top_percent": {"Pu 5f": 90, "O 2p": 6, "Pu 6d": 2, "Cr 3d": 1, "the rest": 1}, "shares_within_0.3_eV_of_the_conduction_band_bottom_percent": {"Pu 5f": 81, "Cr 3d": 11, "O 2p": 3, "Pu 6d": 2, "the rest": 2}, "shares_of_the_highest_filled_state_percent": {"Pu 5f": 85, "O 2p": 9, "Cr 3d": 3, "Pu 6d": 2, "the rest": 1}, "shares_of_the_lowest_empty_state_percent": {"Pu 5f": 58, "Cr 3d": 36, "O 2p": 2, "Pu 6d": 2, "the rest": 2}}, "ground_state": {"method": "r²SCAN+U", "program": "dft", "energy_above_hull_meV_per_atom": 0, "magnetic_order": "antiferromagnetic"}, "notes_on_the_results": {"notes": ["The remaining notes are on the crystal's structure and ground state.", "The lowest calculated mixture of competing phases rests on the fitted energy of Cr, with which that metal's compounds are usually off by 0.1 eV for each of its atoms, and seldom by over 0.3. Alloys and other metal-rich compounds of Cr are left out in r²SCAN+U, and one of them might lower the mixture.", "The ground state's moments on plutonium are the spins alone, without the orbital moments that spin–orbit coupling brings. The real moments on plutonium, and their order, may be quite different, or they may vanish.", "In rougher runs, whose k-points may differ, another magnetic order has nearly the lowest one's energy, and a gap in r²SCAN+U that is about 0.3 eV narrower.", "In its magnetic order, a distortion shifts atoms by up to 0.01 Å, which is averaged out in the structure that is given.", "The electrons with a U may settle in several states, and this is the lowest that a search found in this cell."]}, "run_times": {"this_property": ["r²SCAN+U single point with density of states (20 atoms, 100 k-points, 800-point k-mesh for the density of states, spin-polarised): 3.8 min on 16 vCPUs (AMD EPYC)."]}}